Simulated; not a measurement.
{"step": "cyclo[C(O)CHCH2CHCHCHCHCH]* → cyclo[C(O)CCH2CHCHCHCHCH]* + H*", "face": "Rh(100)", "about": "Part of a network of reactions for the thermal atomic layer deposition of Rh on itself. The slab was cut from the crystal at rev-vdW-DF2's lattice (a = 3.811 Å), and is 7.6 Å thick, with its lowest 60% of atoms held. In rev-vdW-DF2 its surface energy is 14% above that of the lowest face that was tried, (111). In rev-vdW-DF2's tests of this slab with Cl, CO and an adatom, a finer k-mesh than the energies' moved an energy of adsorption by up to 0.01 eV (0.6%), a wider cell (where the site was the same) by 0.007 eV (0.4%), and more held layers by 0.02 eV (1.1%), where the percentages are of those energies' mean size.", "method": "Plane-wave PAW DFT in our DFT code. rev-vdW-DF2 made the structures and vibrations, from starts that learned potentials proposed, and r²SCAN+rVV10, optB88-vdW and RPBE are single points on those structures. optB88-vdW is close kin to rev-vdW-DF2, so their agreement shows little, and RPBE has no dispersion, so it binds large fragments too weakly. A star marks what is adsorbed. Each fragment is alone in its cell on a clean face, where a film that grows is crowded and rough. Energies are electronic, with no zero-point energy unless they say so. The slab is Rh80, with its lowest 48 atoms held, in a cell of 1.16 nm² by 25 Å, with a dipole correction. Its k-mesh is 2×2 shifted for structures and 3×3 for energies, which are extrapolated from a Gaussian smearing of 0.2 eV. Each energy had a search for lower electronic states. rev-vdW-DF2's also tested for a magnet, and the other methods have spin only where it found one. Wavenumbers are with the slab held still, so by the reduced mass the stretch of a bond to one of its atoms is too low, by up to about half where that atom is much the lighter. Reactants and products are each at their lowest found, and apart, from runs that aren't among those timed here. Atoms count as bonded within 1.22 times the sum of their covalent radii plus 0.1 Å, and hollows of different stacking aren't told apart.", "search": "The learned potential PET-MAD began 18 scans and 40 guesses with the bonds half made, and refined the lowest, which it also tried at 24 other places. Another learned potential climbed from 32 copies of the lowest tops. DFT tried 4 of the lowest paths, and a lower one may exist. Moves between sites and conformers are taken to be faster than the step. One calculator jumped between all these structures, which is the likely cause of any warning on its trajectory's energy.", "known_errors": ["Against 15 barriers of small molecules on Ru, Rh, Ir and NiAl, derived from measurements (three are those of functionals that match molecular beams, one of them RPBE), the mean absolute error was 0.41 eV (46% of the mean size) in rev-vdW-DF2, 0.50 (55%) in r²SCAN+rVV10, 0.35 (39%) in optB88-vdW and 0.16 (18%) in RPBE. On average rev-vdW-DF2 put the 7 from the gas 0.56 eV (77%) too low, the 5 splittings on the surface 0.29 eV (31%) too low and the 3 recombinations 0.28 eV (22%) too high. In rev-vdW-DF2, 29 differences between them of over 0.2 eV (0.87 on average) were 58% off, and 86% had the right sign. So rev-vdW-DF2 missed our pass mark (0.2 eV and 25%, with differences under 50% off and 85% right in sign). RPBE met it. Trends between faces are barely tested. No measured case had a halogen, a precursor or a large ligand, or was on Mo or a silicide.", "A random 162 steps were searched again on PET-MAD alone, about three times as hard and from another seed. In rev-vdW-DF2 its top was over 0.1 eV lower (about 14% of a typical barrier) in 24, and that much higher in 11. Only 10 of the lower ones were converged saddles that lead to the products, and those were at most 0.5 eV lower.", "As a test of the program alone, VASP made r²SCAN+rVV10 single points on the same structures for 1099 steps of smaller fragments without spin. Its barriers differed from our DFT code's by a mean 0.004 eV (0.6% of their mean size), and by at most 0.03."], "outcome": "The top is a saddle that was converged on DFT's forces, with a negative curvature along its mode. DFT relaxations from its two sides gave the structures before and after it. Those could stop at 0.05 eV/Å, so either may be a shelf and no true minimum.", "top_above_the_reactants_eV": {"rev-vdW-DF2": 0.99, "r²SCAN+rVV10": 1.03, "optB88-vdW": 1.13, "RPBE": 1.11, "range": "0.14 eV, 13% of their mean size (0.14 eV without RPBE)"}, "reaction_energy_eV": {"rev-vdW-DF2": 0.49, "r²SCAN+rVV10": 0.48, "optB88-vdW": 0.62, "RPBE": 0.6, "range": "0.14 eV, 26% of their mean size (0.14 eV without RPBE)", "signs": "agree"}, "rates": {"about": "By transition-state theory, at kT/h over the highest in free energy of the top and the two sides, with no tunnelling, diffusion or count of equivalent paths. Where two fragments meet, a constant is per site, and is to be multiplied by both coverages. The adsorbate's atoms vibrate harmonically on a rigid slab, with imaginary modes and those under 50 cm⁻¹ raised to that, which understates the entropy of what is loosely bound.", "°C": [200, 300, 400], "forward": {"rev-vdW-DF2_zero_point_change_to_the_top_eV": -0.22, "rev-vdW-DF2_prefactor_over_the_top_at_300_°C_per_s": "6.2e+12", "log10_rate_constant_per_s": {"rev-vdW-DF2": [4.5, 6.0, 7.1], "r²SCAN+rVV10": [4.1, 5.7, 6.8], "optB88-vdW": [3.0, 4.8, 6.1], "RPBE": [3.2, 4.9, 6.2], "range": [1.5, 1.2, 1.0], "range_without_RPBE": [1.5, 1.2, 1.0]}}, "backward": {"rev-vdW-DF2_zero_point_change_to_the_top_eV": 0.0, "rev-vdW-DF2_prefactor_over_the_top_at_300_°C_per_s": "6.3e+12", "log10_rate_constant_per_s": {"rev-vdW-DF2": [7.3, 8.3, 9.0], "r²SCAN+rVV10": [6.9, 7.9, 8.7], "optB88-vdW": [7.3, 8.3, 9.0], "RPBE": [7.3, 8.3, 9.0], "range": [0.4, 0.4, 0.3], "range_without_RPBE": [0.4, 0.4, 0.3]}}}, "in_rev-vdW-DF2": {"apart": {"cyclo[C(O)CHCH2CHCHCHCHCH]*": "O to 2 Rh; C to 1 Rh (×7)", "H*": "H to 2 Rh", "cyclo[C(O)CCH2CHCHCHCHCH]*": "O to 1 Rh; C to 1 Rh (×6); C to 2 Rh"}, "along_the_path": {"before": {"eV_against_the_top_on_the_structures_mesh": -0.47, "parting_C16–H17_Å": 1.12, "bonded": "O to 1 Rh; C to 1 Rh (×7)"}, "top": {"eV_against_the_top_on_the_structures_mesh": 0.0, "parting_C16–H17_Å": 1.63, "bonded": "O to 1 Rh; C to 1 Rh (×6); C to 2 Rh; H to 1 Rh"}, "after": {"eV_against_the_top_on_the_structures_mesh": -0.56, "parting_C16–H17_Å": 2.88, "bonded": "O to 1 Rh; C to 1 Rh (×6); C to 2 Rh; H to 2 Rh"}}, "at_the_top": {"bonds_to_the_slab_Å": {"O1–Rh(s)": [2.06], "C2–Rh(s)": [2.27], "C3–Rh(s)": [2.13], "C5–Rh(s)": [2.33], "C7–Rh(s)": [2.29], "C9–Rh(s)": [2.17], "C11–Rh(s)": [2.15], "C16–Rh(s)": [2.07, 2.11], "H17–Rh(s)": [1.61]}, "own_bonds_Å": {"O1–C2": 1.32, "C2–C3": 1.46, "C3–C5": 1.46, "C5–C7": 1.46, "C7–C9": 1.44, "C9–C11": 1.47, "C11–C13": 1.53, "C2–C16": 1.49, "C13–C16": 1.52}, "bader_charge_e": -0.69, "bader_charges_e": {"O1": -1.0, "C2": 0.61, "C3": -0.1, "C5": -0.08, "C7": -0.08, "C9": -0.08, "C11": -0.12, "C13": 0.06, "C16": -0.17}, "work_function_eV": {"clean": 5.37, "with_it": 4.6}, "d_band_centre_of_the_bonded_atoms_when_clean_eV": -1.69, "largest_move_of_a_slab_atom_Å": 0.19, "wavenumbers_cm-1": "792i 81 127 156 228 266 288 319 329 361 369 386 459 470 516 532 551 610 635 716 736 756 788 812 852 860 912 956 1003 1034 1045 1114 1157 1178 1220 1241 1254 1283 1347 1365 1387 1399 1415 1877 2628 2913 2965 2983 2992 3015 3046", "structure_Å": "O1 0.00 0.00 2.05; C2 0.74 -1.08 1.88; C3 0.11 -2.38 2.12; H4 -0.90 -2.25 2.53; C5 0.54 -3.77 2.14; H6 -0.23 -4.40 2.60; C7 1.84 -4.44 2.18; H8 1.75 -5.45 2.59; C9 3.21 -4.01 2.07; H10 3.93 -4.75 2.45; C11 3.74 -2.65 1.90; H12 4.87 -2.68 1.97; C13 3.16 -1.45 2.65; H14 2.66 -1.73 3.59; H15 3.96 -0.73 2.87; C16 2.19 -0.88 1.62; H17 2.33 0.74 1.75; Rh(s) -0.08 0.61 0.08; Rh(s) -0.01 -2.14 0.01; Rh(s) 0.02 -4.79 0.11; Rh(s) 2.75 -4.82 0.11; Rh(s) 2.74 -2.13 0.07; Rh(s) 2.70 0.58 0.18"}}, "run_times": ["a search for a fragment's poses with the learned potential PET-MAD (97 atoms): 970 s on 16 vCPUs (AMD EPYC).", "a search for a step's saddles with the learned potential PET-MAD (97 atoms): 756 s on 16 vCPUs (AMD EPYC).", "rev-vdW-DF2 search for a saddle and its ends in our DFT code, with the learned potential PET-MAD choosing the steps, 2 runs (97 atoms): 794 to 5,018 s each on 16 vCPUs (Intel Xeon).", "rev-vdW-DF2 relaxation of a slab in our DFT code (80 atoms): 67 s on 16 vCPUs (Intel Xeon).", "rev-vdW-DF2 single point on a slab in our DFT code, with a search for lower electronic states, 3 runs (80 to 97 atoms): 36 to 570 s each on 16 vCPUs (AMD EPYC, Intel Xeon).", "r²SCAN+rVV10 single point on a slab in our DFT code, with a search for lower electronic states, 2 runs (80 to 97 atoms): 157 to 515 s each on 16 vCPUs (AMD EPYC, Intel Xeon).", "optB88-vdW single point on a slab in our DFT code, with a search for lower electronic states, 2 runs (80 to 97 atoms): 94 to 129 s each on 16 vCPUs (Intel Xeon).", "RPBE single point on a slab in our DFT code, with a search for lower electronic states, 2 runs (80 to 97 atoms): 67 to 153 s each on 16 vCPUs (AMD EPYC, Intel Xeon).", "searches for saddles and their ends with a learned potential, and not DFT (97 atoms): 24 s on one shared H100.", "rev-vdW-DF2 force constants of an adsorbate by finite differences in our DFT code, 3 runs (97 atoms): 576 to 895 s each on 16 vCPUs (AMD EPYC, Intel Xeon)."]}